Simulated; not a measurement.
{"formula": "Cu2CoF9", "space_group": "C2/m", "property": "infrared spectrum", "method": {"name": "r²SCAN+U (U = 2.3 eV on Co), from the harmonic vibrations at Γ and the Born charges, with those charges from Berry phases, and with the electronic permittivity in HSE06", "program": "dft", "known_error": "In our tests of r²SCAN on 200 measured infrared and Raman lines of 41 crystals, half of the frequencies were within 1.6% and nine in ten within 7%, soft ones worst, but no intensity was compared with a measurement; none of those tests was on a magnet."}, "notes": ["In our tests HSE06's electronic permittivity was 5% below the measured one in MnO, and 7 to 25% below PBEsol+U's in four oxides.", "By symmetry, the optical modes are 7Ag + 5Bg, seen in Raman spectra alone; and 9Au + 12Bu, seen in infrared spectra alone.", "Only a few kinds of bond are examined in naming a mode's motion, so it may also stretch others.", "The lines are at their harmonic, transverse frequencies, and a negative one is imaginary. Stability away from Γ wasn't calculated. Intensities are areas, averaged over directions and for a mole of the formula as it's written. A relative one has the largest as 100, and is null where symmetry forbids the line. Brackets give the direction of the field that is absorbed. Only the main shares of the kinetic energy are given.", "The remaining notes are on the crystal's structure and ground state.", "r²SCAN+U can choose the wrong magnetic order, or give one to a crystal that really has none.", "With a U, an order of the d orbitals can distort a crystal far more than it really does."], "caution": "Some of these results are doubtful; see the notes after them.", "values": {"infrared_active_lines": 21, "strongest_line_cm-1": null, "as_calculated_for_the_unstable_structure": {"strongest_line_cm-1": 551, "its_intensity_km_per_mol": 1897, "total_intensity_km_per_mol": 6408, "highest_polar_longitudinal_frequency_cm-1": 696, "lines": [{"frequency_cm-1": -137, "symmetry": "Bg", "relative_intensity": null, "raman_active": true, "kinetic_energy": "F 100%", "motion": "stretches Co–F and Cu–F"}, {"frequency_cm-1": 34, "symmetry": "Au (∥ b)", "relative_intensity": 0, "raman_active": false, "kinetic_energy": "F 100%"}, {"frequency_cm-1": 47, "symmetry": "Bu (⊥ b)", "relative_intensity": 0, "raman_active": false, "kinetic_energy": "F 99%"}, {"frequency_cm-1": 59, "symmetry": "Au (∥ b)", "relative_intensity": 0, "raman_active": false, "kinetic_energy": "F 99%"}, {"frequency_cm-1": 69, "symmetry": "Ag", "relative_intensity": null, "raman_active": true, "kinetic_energy": "F 98%"}, {"frequency_cm-1": 72, "symmetry": "Bg", "relative_intensity": null, "raman_active": true, "kinetic_energy": "F 100%"}, {"frequency_cm-1": 105, "symmetry": "Bg", "relative_intensity": null, "raman_active": true, "kinetic_energy": "F 99%"}, {"frequency_cm-1": 174, "symmetry": "Bu (⊥ b)", "relative_intensity": 1, "raman_active": false, "kinetic_energy": "F 99%"}, {"frequency_cm-1": 177, "symmetry": "Au (∥ b)", "relative_intensity": 0, "raman_active": false, "kinetic_energy": "F 100%"}, {"frequency_cm-1": 178, "symmetry": "Au (∥ b)", "relative_intensity": 0, "raman_active": false, "kinetic_energy": "F 100%"}, {"frequency_cm-1": 228, "symmetry": "Bu (⊥ b)", "relative_intensity": 13, "raman_active": false, "kinetic_energy": "F 73%, Co 17%"}, {"frequency_cm-1": 234, "symmetry": "Ag", "relative_intensity": null, "raman_active": true, "kinetic_energy": "F 91%"}, {"frequency_cm-1": 235, "symmetry": "Bu (⊥ b)", "relative_intensity": 3, "raman_active": false, "kinetic_energy": "F 90%"}, {"frequency_cm-1": 237, "symmetry": "Bu (⊥ b)", "relative_intensity": 7, "raman_active": false, "kinetic_energy": "F 84%"}, {"frequency_cm-1": 238, "symmetry": "Au (∥ b)", "relative_intensity": 0, "raman_active": false, "kinetic_energy": "F 96%"}, {"frequency_cm-1": 241, "symmetry": "Au (∥ b)", "relative_intensity": 14, "raman_active": false, "kinetic_energy": "F 69%, Cu 22%"}, {"frequency_cm-1": 245, "symmetry": "Bu (⊥ b)", "relative_intensity": 8, "raman_active": false, "kinetic_energy": "F 80%, Cu 18%"}, {"frequency_cm-1": 253, "symmetry": "Bg", "relative_intensity": null, "raman_active": true, "kinetic_energy": "F 98%"}, {"frequency_cm-1": 257, "symmetry": "Ag", "relative_intensity": null, "raman_active": true, "kinetic_energy": "F 90%"}, {"frequency_cm-1": 303, "symmetry": "Bu (⊥ b)", "relative_intensity": 0, "raman_active": false, "kinetic_energy": "Co 56%, Cu 29%"}, {"frequency_cm-1": 307, "symmetry": "Au (∥ b)", "relative_intensity": 0, "raman_active": false, "kinetic_energy": "Co 55%, Cu 27%, F 18%"}, {"frequency_cm-1": 308, "symmetry": "Ag", "relative_intensity": null, "raman_active": true, "kinetic_energy": "Cu 80%, F 20%"}, {"frequency_cm-1": 320, "symmetry": "Bg", "relative_intensity": null, "raman_active": true, "kinetic_energy": "Cu 97%"}, {"frequency_cm-1": 325, "symmetry": "Bu (⊥ b)", "relative_intensity": 1, "raman_active": false, "kinetic_energy": "Co 55%, Cu 28%, F 16%"}, {"frequency_cm-1": 326, "symmetry": "Ag", "relative_intensity": null, "raman_active": true, "kinetic_energy": "Cu 80%, F 20%"}, {"frequency_cm-1": 506, "symmetry": "Ag", "relative_intensity": null, "raman_active": true, "kinetic_energy": "F 88%", "motion": "stretches Cu–F and Co–F"}, {"frequency_cm-1": 512, "symmetry": "Bu (⊥ b)", "relative_intensity": 5, "raman_active": false, "kinetic_energy": "F 90%", "motion": "stretches Cu–F and Co–F"}, {"frequency_cm-1": 523, "symmetry": "Au (∥ b)", "relative_intensity": 0, "raman_active": false, "kinetic_energy": "F 86%", "motion": "stretches Cu–F"}, {"frequency_cm-1": 551, "symmetry": "Bu (⊥ b)", "relative_intensity": 100, "raman_active": false, "kinetic_energy": "F 85%", "motion": "stretches Cu–F"}, {"frequency_cm-1": 562, "symmetry": "Bu (⊥ b)", "relative_intensity": 87, "raman_active": false, "kinetic_energy": "F 83%", "motion": "stretches Cu–F"}, {"frequency_cm-1": 564, "symmetry": "Au (∥ b)", "relative_intensity": 95, "raman_active": false, "kinetic_energy": "F 84%", "motion": "stretches Cu–F"}, {"frequency_cm-1": 613, "symmetry": "Bu (⊥ b)", "relative_intensity": 0, "raman_active": false, "kinetic_energy": "F 92%", "motion": "stretches Cu–F"}, {"frequency_cm-1": 629, "symmetry": "Ag", "relative_intensity": null, "raman_active": true, "kinetic_energy": "F 93%", "motion": "stretches Cu–F and Co–F"}]}}, "structure": {"cell": {"a": 9.177, "b": 5.326, "c": 6.467, "beta": 90.49}, "sites": [["Cu", "4i", 0.334, 0, 0.6647], ["Co", "2a", 0, 0, 0], ["F", "2d", 0, 0.5, 0.5], ["F", "4f", 0.25, 0.25, 0.5], ["F", "4i", 0.1714, 0, 0.8357], ["F", "8j", 0.08, 0.2518, 0.1676]], "relaxed_in": "r²SCAN+U (U = 2.3 eV on Co)", "starting_structure": "a calculated one, made by putting other elements into a structure from the Materials Project or the Crystallography Open Database and relaxing it with the learned potential PET-OMat"}, "ground_state": {"method": "r²SCAN+U", "program": "dft", "energy_above_hull_meV_per_atom": 36, "magnetic_order": "antiferromagnetic"}, "notes_on_the_results": {"notes": ["The second strongest line, at 564 cm⁻¹, is 95% as strong as the strongest, so a small error could make them change places. No line or strength counts as a value, since the structure is unstable.", "The Born charges, as means over directions and each element's atoms, are 3.50 for Cu, 4.58 for Co and −1.29 for F. A line's dipole needn't follow from the mean Born charges, since their principal values run from −3.20 to −0.33 for F.", "An imaginary frequency means that in r²SCAN+U the crystal would distort along that vibration. Moving the atoms along the vibration at 137i cm⁻¹ would lower the space group to P-1.", "The remaining notes are on the crystal's structure and ground state.", "The crystal's structure is within 0.1 Å of space group P-3m1.", "The crystal's relaxation began in space group P-3m1 with 12 atoms in the primitive cell, and didn't keep that symmetry.", "The crystal has moments on Cu, which has no U, and in our tests on such compounds the gap in r²SCAN+U was typically a third of HSE06's."]}, "run_times": {"this_property": ["r²SCAN+U finite-difference Γ-point phonons with their ground state (24 atoms, 72 k-points, spin-polarised): 17 min on 16 vCPUs (Intel Xeon).", "r²SCAN+U single point with Berry-phase polarisation, 22 runs (24 atoms, 147 k-points, spin-polarised): 23 s to 4.2 min each on 16 vCPUs, summing to 30 min.", "HSE06 single point (24 atoms, 32 k-points, spin-polarised): 6.3 min on 16 vCPUs (AMD EPYC).", "HSE06 DFPT permittivity and Born charges with their ground state (24 atoms, 32 k-points, further k-points of its own for the field's response, spin-polarised): 20 min on 32 vCPUs (Intel Xeon).", "Together these used 25 vCPU-hours."]}}